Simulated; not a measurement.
{"formula": "BaF4", "space_group": "R-3m", "property": "spin–orbit splittings at the band edges", "method": {"name": "r²SCAN with spin–orbit coupling", "program": "dft", "known_error": "In our tests on 11 semiconductors with no atom heavier than tellurium, r²SCAN's split-off energies were typically 5% under the measured ones (in Carrier and Wei, arXiv:cond-mat/0403409), while its gaps are usually too narrow, and its spin splittings have had only one test against measurement (Sakano et al., arXiv:1205.3005)."}, "notes": ["The bands, and so the gap, were made self-consistent with spin–orbit coupling, with no atom moved.", "The crystal has an inversion, which with time reversal keeps every level twofold, so no band's spins are split.", "Coordinates of k are in the reciprocal axes of the conventional cell.", "The remaining notes are on the crystal's structure and ground state.", "The gap of a halide in r²SCAN is typically 25 to 35% too narrow, by our tests."], "caution": "The crystal's structure or ground state is in some doubt; see the notes after the results.", "values": {"r²SCAN_gap_without_the_coupling_eV": 2.11, "r²SCAN_gap_with_the_coupling_eV": 2.1, "valence_top_at": "near k = (0.17, 0, 0.54)", "conduction_bottom_at": "near k = (0, 0.02, 0.54)", "valence_spin_splitting_meV": 0, "valence_spin_splitting_coefficient_α_eV_Å": 0, "conduction_spin_splitting_meV": 0, "conduction_spin_splitting_coefficient_α_eV_Å": 0}, "structure": {"cell": {"a": 4.695, "c": 11.038}, "sites": [["Ba", "3a", 0, 0, 0], ["F", "6c", 0, 0, 0.2424], ["F", "6c", 0, 0, 0.4274]], "relaxed_in": "r²SCAN", "starting_structure": "a calculated one from the Alexandria database"}, "ground_state": {"method": "r²SCAN", "program": "dft", "energy_above_hull_meV_per_atom": 12, "magnetic_order": "none"}, "notes_on_the_results": {"notes": ["Without the coupling, neither edge is a threefold level that lies clear of the other bands, so no split-off energy is given.", "The remaining notes are on the crystal's structure and ground state.", "The crystal's relaxation moved far from the starting structure."]}, "run_times": {"this_property": ["r²SCAN+SOC single point with band energies (5 atoms, 5×5×5 k-mesh, with a search for the band edges over many further k-points): 5 s on 16 vCPUs (AMD EPYC)."]}}